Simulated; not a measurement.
{"formula": "SiC", "space_group": "P6_3mc", "property": "a dopant's or impurity's charge states, levels and formation energy", "of": {"defect": "Hf on C's site", "site": ["C", "2b", "1/3", "2/3", 0.4381]}, "series": ["Guests on C's site in SiC (P6_3mc)", "Hf on C's site in different crystals"], "results": {"r²SCAN": {"method": {"name": "r²SCAN supercell at one k-point, searched from several starting structures in PBEsol, corrected for its size, and set against HSE06's band edges, with the energies of the states that are stable or nearly so from a larger supercell of 184 atoms", "program": "VASP 6.6.1 for the supercells and the alignment of the band edges, and our DFT code for the host's permittivities, gap in HSE06 and competing phases, with our own scripts for the search, the relaxations and the size correction", "known_error": "As it's run here, against 33 measured levels of 4d and 5d metals on a site (21 in Si or Ge), this method was 0.18 eV off on average, or 14% of the gap (35% at worst), and mostly too high, where guessing mid-gap is 26% off. Any that it didn't find in the gap (5) count as at its edge. That passed our mark. The tests of the method as it's run here weren't blind: the calculation, and our rules for which values count, were refined after results on those cases had been seen, though nothing was fitted to them. Formation energies were checked only for 8 interstitial 3d metals in Si, and were 0.43 eV (16%) from measured ones on average, and mostly too low.", "formation_energies": "They are VASP's, all lowered by 0.02 eV, which is our DFT code's difference from it on single points at a charge of +2, each with its own elements. That is because VASP's PAW files here are lighter."}, "values": {"host_band_gap_in_HSE06_eV": 3.14, "stable_charges": [3, 2, 1, 0, -1], "transition_levels": [{"charges": "+3/+2", "above_valence_band_eV": 0.33, "below_conduction_band_eV": 2.81}, {"charges": "+2/+1", "above_valence_band_eV": 2.0, "below_conduction_band_eV": 1.14}, {"charges": "+1/0", "above_valence_band_eV": 2.38, "below_conduction_band_eV": 0.76}, {"charges": "0/-1", "above_valence_band_eV": 3.01, "below_conduction_band_eV": 0.13}], "formation_energy_with_fermi_level_at_valence_band_top_eV": {"+4": 6.42, "+3": 6.32, "+2": 6.65, "+1": 8.65, "0": 11.02, "-1": 14.03, "-2": 17.4}, "formation_energy_with_fermi_level_in_mid_gap_eV": 9.79, "growth_for_these_energies": {"favours_the_defect": "most", "chemical_potentials_from_elements_at_0_K_eV": {"Hf": -1.65, "C": -0.52}, "in_equilibrium_with": ["solid HfSi from the Materials Project"]}, "unpaired_electrons": {"+3": 1, "+2": 0, "+1": 1, "0": 0, "-1": 1}, "capture_of_a_carrier": {"charge_before": 1, "captures": "hole", "zero_phonon_line_eV": 2.0, "relaxation_energy_eV": 0.29, "mean_phonon_energy_meV": 81, "huang_rhys_factor": 3.7, "classical_barrier_to_nonradiative_capture_eV": 2.46, "emission_peak_if_radiative_eV": 1.7, "emission_width_at_300_K_eV": 0.38}}, "bader_charges": {"method": "Bader's partition of r²SCAN's density in our DFT code, on VASP's structures and spins, in units of e. They are usually much smaller than formal charges.", "by_the_cell's_charge": {"+3": {"guest": 1.44, "atom_that_it_replaces": -2.89, "nearest_neighbours": [{"element": "Si", "count": 5, "mean_charge": 2.4, "in_the_perfect_crystal": 2.89}, {"element": "C", "count": 4, "mean_charge": -2.73, "in_the_perfect_crystal": -2.89}]}, "+2": {"guest": 1.38, "atom_that_it_replaces": -2.89, "nearest_neighbours": [{"element": "Si", "count": 5, "mean_charge": 2.32, "in_the_perfect_crystal": 2.89}, {"element": "C", "count": 4, "mean_charge": -2.73, "in_the_perfect_crystal": -2.89}]}, "+1": {"guest": 1.17, "atom_that_it_replaces": -2.89, "nearest_neighbours": [{"element": "Si", "count": 6, "mean_charge": 2.39, "in_the_perfect_crystal": 2.89}, {"element": "C", "count": 4, "mean_charge": -2.77, "in_the_perfect_crystal": -2.89}]}, "0": {"guest": 0.98, "atom_that_it_replaces": -2.89, "nearest_neighbours": [{"element": "Si", "count": 7, "mean_charge": 2.33, "in_the_perfect_crystal": 2.89}, {"element": "C", "count": 3, "mean_charge": -2.87, "in_the_perfect_crystal": -2.89}]}, "−1": {"guest": 1.17, "atom_that_it_replaces": -2.89, "nearest_neighbours": [{"element": "Si", "count": 6, "mean_charge": 2.3, "in_the_perfect_crystal": 2.89}, {"element": "C", "count": 4, "mean_charge": -2.84, "in_the_perfect_crystal": -2.89}]}}}, "second_code": {"method": "Our DFT code repeated the stable states in r²SCAN as single points on VASP's structures and spins, with its own PAW files and its own energies of the elements. It then searched each for a lower electronic state, with the spin free and the atoms held. The structures, the band edges, any change in a larger supercell and any hydrogen-like estimate are taken from the first calculation, so those aren't checked.", "levels_above_valence_band": {"(+3/+2)": {"VASP_eV": 0.33, "dft_eV": 0.33, "difference_as_percent_of_the_gap": -0.1}, "(+2/+1)": {"VASP_eV": 2.0, "dft_eV": 1.98, "difference_as_percent_of_the_gap": -0.6}, "(+1/0)": {"VASP_eV": 2.38, "dft_eV": 2.36, "difference_as_percent_of_the_gap": -0.6}, "(0/−1)": {"VASP_eV": 3.01, "dft_eV": 3.02, "difference_as_percent_of_the_gap": 0.3}}, "formation_energy_from_the_elements_in_mid_gap": {"VASP_eV": 8.68, "dft_eV": 8.66, "difference_as_percent": -0.3}, "search_by_charge": {"+3": "It found no state more than 0.05 eV lower.", "+2": "It found no state more than 0.05 eV lower.", "+1": "It found no state more than 0.05 eV lower.", "0": "It found no state more than 0.05 eV lower.", "−1": "It found no state more than 0.05 eV lower."}}, "g0w0": {"method": "Our DFT code ran G₀W₀ from r²SCAN, without spin–orbit coupling, on the host's own cell, with a k-mesh of 6×6×2, and on the defect's closed shells, with the supercell's 96 sites and one k-point. A closed shell's quasiparticle gives the level with the atoms held, and our own code corrects that for the cell's size, taking its charge as a point. VASP's energy of the relaxation that follows is added where an electron leaves, and subtracted where one arrives. A level that takes several electrons at once is the mean of its steps. These levels weren't converged in the cell's size or checked against measurements, and a d or f level can depend strongly on the functional from which G₀W₀ starts.", "host's_gap_eV": 3.47, "levels": {"(+3/+2)": {"r²SCAN's_level_as_percent_of_HSE06's_gap": 10, "G₀W₀'s_level_above_its_valence_band_eV": 0.31, "as_percent_of_its_gap": 9, "steps": [{"from_charge": 2, "to_charge": 3, "G₀W₀'s_level_with_the_atoms_held_eV": -0.04, "r²SCAN's_relaxation_energy_eV": 0.33, "change_in_a_larger_supercell_eV": 0.02}]}, "(+2/+1)": {"r²SCAN's_level_as_percent_of_HSE06's_gap": 64, "G₀W₀'s_level_above_its_valence_band_eV": 2.04, "as_percent_of_its_gap": 59, "steps": [{"from_charge": 2, "to_charge": 1, "G₀W₀'s_level_with_the_atoms_held_eV": 2.35, "r²SCAN's_relaxation_energy_eV": 0.31}]}, "(+1/0)": {"r²SCAN's_level_as_percent_of_HSE06's_gap": 76, "G₀W₀'s_level_above_its_valence_band_eV": 2.45, "as_percent_of_its_gap": 71, "steps": [{"from_charge": 0, "to_charge": 1, "G₀W₀'s_level_with_the_atoms_held_eV": 1.57, "r²SCAN's_relaxation_energy_eV": 1.0, "change_in_a_larger_supercell_eV": -0.12}]}, "(0/−1)": {"r²SCAN's_level_as_percent_of_HSE06's_gap": 96, "G₀W₀'s_level_above_its_valence_band_eV": 3.06, "as_percent_of_its_gap": 88, "steps": [{"from_charge": 0, "to_charge": -1, "G₀W₀'s_level_with_the_atoms_held_eV": 3.54, "r²SCAN's_relaxation_energy_eV": 0.64, "change_in_a_larger_supercell_eV": 0.16}]}}}}, "HSE06": {"method": {"name": "HSE06 supercell at one k-point, with the atoms relaxed from where r²SCAN left them after a search in PBEsol, and corrected for its size, with r²SCAN's changes of energy in a larger supercell of 184 atoms", "program": "Our DFT code, after the semilocal runs in VASP 6.6.1, with our own scripts for the search, the relaxations and the size correction", "known_error": "As it's run here, against 33 measured levels of 4d and 5d metals on a site (21 in Si or Ge), this method was 0.12 eV off on average, or 10% of the gap (32% at worst), and mostly too high, where guessing mid-gap is 26% off. Any that it didn't find in the gap (6) count as at its edge. That passed our mark. The tests of the method as it's run here weren't blind: the calculation, and our rules for which values count, were refined after results on those cases had been seen, though nothing was fitted to them."}, "values": {"host_band_gap_eV": 3.14, "stable_charges": [3, 2, 1, 0, -1], "transition_levels": [{"charges": "+3/+2", "above_valence_band_eV": 0.18, "below_conduction_band_eV": 2.95}, {"charges": "+2/+1", "above_valence_band_eV": 1.91, "below_conduction_band_eV": 1.23}, {"charges": "+1/0", "above_valence_band_eV": 2.3, "below_conduction_band_eV": 0.84}, {"charges": "0/-1", "above_valence_band_eV": 2.96, "below_conduction_band_eV": 0.18}], "capture_of_a_carrier": {"charge_before": 1, "captures": "hole", "zero_phonon_line_eV": 1.91, "relaxation_energy_eV": 0.29, "mean_phonon_energy_meV": 81, "huang_rhys_factor": 3.6, "classical_barrier_to_nonradiative_capture_eV": 2.23, "emission_peak_if_radiative_eV": 1.62, "emission_width_at_300_K_eV": 0.38}}}, "DD-RSH-CAM": {"method": {"name": "DD-RSH-CAM supercell at one k-point, with the atoms relaxed from where r²SCAN left them after a search in PBEsol, and corrected for its size, with r²SCAN's changes of energy in a larger supercell of 184 atoms", "program": "Our DFT code, after the semilocal runs in VASP 6.6.1, with our own scripts for the search, the relaxations and the size correction", "known_error": "As it's run here, against 31 measured levels of 4d and 5d metals on a site (21 in Si or Ge), this method was 0.17 eV off on average, or 13% of the gap (32% at worst), and mostly too high, where guessing mid-gap is 25% off. Any that it didn't find in the gap (6) count as at its edge. That passed our mark. It gave no value for 2 more. The tests of the method as it's run here weren't blind: the calculation, and our rules for which values count, were refined after results on those cases had been seen, though nothing was fitted to them."}, "values": {"host_band_gap_eV": 3.34, "stable_charges": [3, 2, 1, 0, -1], "transition_levels": [{"charges": "+3/+2", "above_valence_band_eV": 0.33, "below_conduction_band_eV": 3.01}, {"charges": "+2/+1", "above_valence_band_eV": 2.03, "below_conduction_band_eV": 1.31}, {"charges": "+1/0", "above_valence_band_eV": 2.41, "below_conduction_band_eV": 0.92}, {"charges": "0/-1", "above_valence_band_eV": 3.05, "below_conduction_band_eV": 0.29}], "capture_of_a_carrier": {"charge_before": 1, "captures": "hole", "zero_phonon_line_eV": 2.03, "relaxation_energy_eV": 0.3, "mean_phonon_energy_meV": 78, "huang_rhys_factor": 3.8, "classical_barrier_to_nonradiative_capture_eV": 2.54, "emission_peak_if_radiative_eV": 1.73, "emission_width_at_300_K_eV": 0.38}}}}, "agreement": "The functionals r²SCAN, HSE06 and DD-RSH-CAM agree that this defect can turn positive (a donor level) or negative (an acceptor level), and that it is stable at a charge of +3, +2, +1, 0 and −1. A level counts here however deep it is, and needn't dope the crystal. Of the levels that can be compared, (+3/+2) differs most: r²SCAN, HSE06 and DD-RSH-CAM put it 11%, 6% and 10% of the way up their gaps, and differ by 5% of the gap. These results aren't independent: the hybrids start from r²SCAN's structures and spins, or from each other's, and try no other charge, and r²SCAN takes HSE06's band edges.", "formation_energy_from_the_elements_in_mid_gap": {"about": "The guest comes from its element at 0 K, and any atom that it replaces returns to its own, so no compound limits their chemical potentials. The Fermi level is in the middle of HSE06's gap, and each method has its own lowest charge there. The elements have r²SCAN's structures and magnetic orders in each method, but for weak moments and moves worth under 0.05 eV, and any change that r²SCAN found in a larger supercell is added in each. Unless it's noted otherwise, the r²SCAN and rev-vdW-DF2 values are VASP's, shifted by our DFT code's difference from it on single points in r²SCAN. The HSE06 value comes from the same code and supercells as its levels, with no dispersion forces. The rev-vdW-DF2 value comes from single points in VASP on r²SCAN's structures and spins, at each charge within 0.5 eV of the lowest in r²SCAN. HSE06's and rev-vdW-DF2's formation energies haven't been checked against measurements. HSE06's value rests on elemental Hf, and a hybrid is poorly suited to a metal with partly filled d bands.", "r²SCAN": {"program": "VASP, shifted towards our DFT code", "charge": 2, "energy_eV": 8.66}, "HSE06": {"program": "our DFT code", "charge": 2, "energy_eV": 8.74, "by_charge_with_fermi_level_at_valence_band_top_eV": {"+3": 5.42, "+2": 5.6, "+1": 7.51, "0": 9.81, "−1": 12.77}}, "rev-vdW-DF2": {"program": "VASP, shifted towards our DFT code", "charge": 2, "energy_eV": 8.44}, "agreement": {"on_the_sign": "they agree", "spread_eV": 0.3, "spread_as_percent_of_the_mean_size": 3}}, "explaining_quantities": {"about": "These are for the first supercell, and the charges that came out stable, except those whose energy is only an estimate. Each functional relaxes from the last one's structure, and stops once it's predicted to gain under 8 meV more (16 in r²SCAN, after its first step), so distances may be a few hundredths of an Å off its own minimum, or still the last one's. One k-point can split bonds that should be equal, by as much as 6% for a soft centre in a narrow gap, and so a splitting of that size doesn't show a real distortion. A guest's move off its site may be false too. Orbitals are Kohn–Sham ones at the supercell's one k-point, which misses the band edges, and count from that functional's own valence-band top with no correction for the cell's charge, so they aren't transition levels. The nearest atoms needn't all be bonded.", "host_band_edges_on_r²SCAN's_structure_with_the_mean_potentials_aligned": {"r²SCAN": {"valence_band_top_eV": 0.0, "conduction_band_bottom_eV": 2.61}, "HSE06": {"valence_band_top_eV": -0.48, "conduction_band_bottom_eV": 2.66}}, "host_static_permittivity_in_r²SCAN_principal_values": [9.8, 9.8, 10.4], "r²SCAN": {"moments_and_shares": "within VASP's atomic spheres", "nearest_atoms_of_the_replaced_atom_Å": {"Si": [1.88, 1.88, 1.88, 1.89]}, "by_charge": {"+3": {"nearest_atoms_Å": {"C": [2.18, 2.18, 2.43, 2.43], "Si": [2.31, 2.45, 2.45, 2.5, 2.5, 2.69]}, "guest_off_its_site_Å": 1.54, "largest_move_of_a_host_atom_Å": 0.5, "the_cell's_moment_μB": 1, "moment_on_the_guest_μB": 0.29, "highest_filled_orbital": {"eV": 0.2, "percent_on_the_guest": 38}, "lowest_empty_orbital": {"eV": 0.88, "percent_on_the_guest": 41}}, "+2": {"nearest_atoms_Å": {"C": [2.18, 2.19, 2.46, 2.46], "Si": [2.31, 2.41, 2.41, 2.51, 2.51, 2.69]}, "guest_off_its_site_Å": 1.5, "largest_move_of_a_host_atom_Å": 0.49, "the_cell's_moment_μB": 0, "highest_filled_orbital": {"eV": 0.45, "percent_on_the_guest": 38}, "lowest_empty_orbital": {"eV": 2.21, "percent_on_the_guest": 56}}, "+1": {"nearest_atoms_Å": {"C": [2.23, 2.23, 2.47, 2.47], "Si": [2.28, 2.37, 2.37, 2.53, 2.53, 2.68]}, "guest_off_its_site_Å": 1.45, "largest_move_of_a_host_atom_Å": 0.51, "the_cell's_moment_μB": 1, "moment_on_the_guest_μB": 0.34, "highest_filled_orbital": {"eV": 1.73, "percent_on_the_guest": 54}, "lowest_empty_orbital": {"eV": 2.47, "percent_on_the_guest": 46}}, "0": {"nearest_atoms_Å": {"Si": [2.31, 2.32, 2.33, 2.78, 2.79, 2.79, 2.79], "C": [2.34, 2.35, 2.36]}, "guest_off_its_site_Å": 1.06, "largest_move_of_a_host_atom_Å": 0.52, "the_cell's_moment_μB": 0, "highest_filled_orbital": {"eV": 1.3, "percent_on_the_guest": 41}, "lowest_empty_orbital": {"eV": 2.78, "percent_on_the_guest": 32}}, "-1": {"nearest_atoms_Å": {"C": [2.33, 2.33, 2.43, 2.43], "Si": [2.36, 2.37, 2.38, 2.59, 2.6, 2.8, 2.89]}, "guest_off_its_site_Å": 1.34, "largest_move_of_a_host_atom_Å": 0.81, "the_cell's_moment_μB": 1, "moment_on_the_guest_μB": 0.32, "highest_filled_orbital": {"eV": 2.06, "percent_on_the_guest": 40}, "lowest_empty_orbital": {"eV": 2.51, "percent_on_the_guest": 45}}}}, "HSE06": {"moments_and_shares": "Hirshfeld's and Voronoi's, in our DFT code", "nearest_atoms_of_the_replaced_atom_Å": {"Si": [1.88, 1.88, 1.88, 1.89]}, "by_charge": {"+3": {"nearest_atoms_Å": {"C": [2.18, 2.18, 2.42, 2.42], "Si": [2.31, 2.46, 2.46, 2.5, 2.5, 2.7]}, "guest_off_its_site_Å": 1.54, "largest_move_of_a_host_atom_Å": 0.51, "the_cell's_moment_μB": 1, "moment_on_the_guest_μB": 0.29, "highest_filled_orbital": {"eV": 0.29, "percent_on_the_guest": 20}, "lowest_empty_orbital": {"eV": 1.45, "percent_on_the_guest": 21}}, "+2": {"nearest_atoms_Å": {"C": [2.18, 2.19, 2.44, 2.45], "Si": [2.3, 2.41, 2.41, 2.51, 2.51, 2.69]}, "guest_off_its_site_Å": 1.5, "largest_move_of_a_host_atom_Å": 0.5, "the_cell's_moment_μB": 0, "highest_filled_orbital": {"eV": 0.53, "percent_on_the_guest": 19}, "lowest_empty_orbital": {"eV": 2.8, "percent_on_the_guest": 24}}, "+1": {"nearest_atoms_Å": {"C": [2.23, 2.23, 2.46, 2.46], "Si": [2.28, 2.37, 2.37, 2.53, 2.53, 2.69]}, "guest_off_its_site_Å": 1.45, "largest_move_of_a_host_atom_Å": 0.51, "the_cell's_moment_μB": 1, "moment_on_the_guest_μB": 0.34, "highest_filled_orbital": {"eV": 1.94, "percent_on_the_guest": 28}, "lowest_empty_orbital": {"eV": 3.04, "percent_on_the_guest": 16}}, "0": {"nearest_atoms_Å": {"Si": [2.32, 2.33, 2.34, 2.78, 2.78, 2.78, 2.78], "C": [2.34, 2.34, 2.35]}, "guest_off_its_site_Å": 1.07, "largest_move_of_a_host_atom_Å": 0.53, "the_cell's_moment_μB": 0, "highest_filled_orbital": {"eV": 1.46, "percent_on_the_guest": 20}, "lowest_empty_orbital": {"eV": 3.3, "percent_on_the_guest": 11}}, "-1": {"nearest_atoms_Å": {"C": [2.32, 2.32, 2.42, 2.42], "Si": [2.36, 2.37, 2.38, 2.6, 2.6, 2.8, 2.87]}, "guest_off_its_site_Å": 1.33, "largest_move_of_a_host_atom_Å": 0.82, "the_cell's_moment_μB": 1, "moment_on_the_guest_μB": 0.32, "highest_filled_orbital": {"eV": 2.29, "percent_on_the_guest": 16}, "lowest_empty_orbital": {"eV": 3.09, "percent_on_the_guest": 17}}}}, "DD-RSH-CAM": {"moments_and_shares": "Hirshfeld's and Voronoi's, in our DFT code", "nearest_atoms_of_the_replaced_atom_Å": {"Si": [1.88, 1.88, 1.88, 1.89]}, "by_charge": {"+3": {"nearest_atoms_Å": {"C": [2.18, 2.18, 2.42, 2.42], "Si": [2.31, 2.46, 2.46, 2.51, 2.51, 2.7]}, "guest_off_its_site_Å": 1.54, "largest_move_of_a_host_atom_Å": 0.51, "the_cell's_moment_μB": 1, "moment_on_the_guest_μB": 0.29, "highest_filled_orbital": {"eV": 0.31, "percent_on_the_guest": 20}, "lowest_empty_orbital": {"eV": 1.72, "percent_on_the_guest": 21}}, "+2": {"nearest_atoms_Å": {"C": [2.18, 2.19, 2.44, 2.45], "Si": [2.31, 2.41, 2.41, 2.51, 2.51, 2.69]}, "guest_off_its_site_Å": 1.5, "largest_move_of_a_host_atom_Å": 0.5, "the_cell's_moment_μB": 0, "highest_filled_orbital": {"eV": 0.54, "percent_on_the_guest": 19}, "lowest_empty_orbital": {"eV": 3.05, "percent_on_the_guest": 24}}, "+1": {"nearest_atoms_Å": {"C": [2.23, 2.23, 2.46, 2.46], "Si": [2.28, 2.38, 2.38, 2.54, 2.54, 2.7]}, "guest_off_its_site_Å": 1.45, "largest_move_of_a_host_atom_Å": 0.51, "the_cell's_moment_μB": 1, "moment_on_the_guest_μB": 0.34, "highest_filled_orbital": {"eV": 1.93, "percent_on_the_guest": 27}, "lowest_empty_orbital": {"eV": 3.28, "percent_on_the_guest": 6}}, "0": {"nearest_atoms_Å": {"Si": [2.33, 2.34, 2.35, 2.77, 2.78, 2.78, 2.79], "C": [2.34, 2.34, 2.35]}, "guest_off_its_site_Å": 1.07, "largest_move_of_a_host_atom_Å": 0.54, "the_cell's_moment_μB": 0, "highest_filled_orbital": {"eV": 1.45, "percent_on_the_guest": 20}, "lowest_empty_orbital": {"eV": 3.53, "percent_on_the_guest": 11}}, "-1": {"nearest_atoms_Å": {"C": [2.32, 2.32, 2.42, 2.42], "Si": [2.37, 2.37, 2.39, 2.59, 2.6, 2.79, 2.89]}, "guest_off_its_site_Å": 1.34, "largest_move_of_a_host_atom_Å": 0.83, "the_cell's_moment_μB": 1, "moment_on_the_guest_μB": 0.31, "highest_filled_orbital": {"eV": 2.27, "percent_on_the_guest": 16}, "lowest_empty_orbital": {"eV": 3.31, "percent_on_the_guest": 16}}}}}, "structure": {"host": {"relaxed_in": "r²SCAN", "relaxed_by": "our DFT code", "cell": {"a": 3.078, "c": 10.077}, "sites": [["Si", "2a", 0, 0, 0], ["Si", "2b", "1/3", "2/3", 0.2501], ["C", "2a", 0, 0, 0.1874], ["C", "2b", "1/3", "2/3", 0.4381]], "starting_structure": "a calculated one from the Alexandria database"}, "defect_in_r²SCAN": {"supercell_vectors_Å": [[0.0, 0.0, 10.077], [9.233, 5.331, 0.0], [0.0, 10.662, 0.0]], "the_16_nearest_atoms_from_the_guest_by_charge_Å": {"+3": [["C", -1.93, 0.7, 0.74], ["C", -0.36, -2.02, 0.74], ["Si", 1.48, 0.85, -1.56], ["C", 1.2, -1.07, -1.82], ["C", -0.32, 1.58, -1.82], ["Si", 1.31, -1.37, 1.56], ["Si", -0.53, 1.82, 1.56], ["Si", -2.0, 0.74, -1.3], ["Si", -0.36, -2.1, -1.3], ["Si", -1.99, -1.15, 1.41], ["C", -1.87, -1.08, -1.79], ["Si", 2.63, 1.52, 1.24], ["C", 2.78, -2.04, 0.72], ["C", -0.38, 3.42, 0.72], ["Si", 2.75, -1.99, -1.18], ["Si", -0.34, 3.37, -1.18]], "+2": [["C", -1.57, 1.35, 0.7], ["C", 1.58, 1.35, 0.7], ["Si", 0.01, -1.68, -1.58], ["Si", -1.82, -0.49, 1.49], ["Si", 1.83, -0.49, 1.49], ["C", -1.53, -0.49, -1.86], ["C", 1.54, -0.49, -1.86], ["Si", -1.63, 1.37, -1.32], ["Si", 1.64, 1.37, -1.32], ["Si", 0.01, 2.32, 1.36], ["C", 0.0, 2.18, -1.84], ["Si", 0.01, -2.92, 1.18], ["C", -3.2, -1.37, 0.68], ["C", 3.21, -1.36, 0.68], ["Si", -3.1, -1.37, -1.21], ["Si", 3.11, -1.37, -1.21]], "+1": [["C", -2.02, 0.67, 0.67], ["C", -0.43, -2.09, 0.67], ["Si", 1.38, 0.79, -1.64], ["Si", -0.52, 1.76, 1.5], ["Si", 1.26, -1.33, 1.5], ["C", -0.4, 1.56, -1.87], ["C", 1.15, -1.13, -1.87], ["Si", -2.05, 0.7, -1.3], ["Si", -0.42, -2.13, -1.29], ["Si", -2.01, -1.16, 1.34], ["C", -1.93, -1.12, -1.84], ["Si", 2.45, 1.41, 1.15], ["C", -0.47, 3.42, 0.68], ["C", 2.73, -2.11, 0.68], ["Si", -0.41, 3.34, -1.21], ["Si", 2.69, -2.03, -1.21]], "0": [["Si", 1.96, 1.14, -0.43], ["Si", 0.01, -2.28, -0.42], ["Si", -1.98, 1.16, -0.41], ["C", -1.57, 0.92, 1.48], ["C", 0.01, -1.82, 1.48], ["C", 1.6, 0.92, 1.48], ["Si", -1.56, -0.9, 2.11], ["Si", 1.59, -0.9, 2.11], ["Si", 0.02, 1.83, 2.11], ["Si", 0.01, 0.01, -2.79], ["C", -3.2, -0.03, -1.09], ["C", -1.62, -2.76, -1.09], ["C", 1.65, -2.75, -1.09], ["C", -1.56, 2.8, -1.09], ["C", 3.23, -0.02, -1.09], ["C", 1.6, 2.8, -1.09]], "-1": [["C", -0.57, -2.14, 0.71], ["C", -2.14, 0.59, 0.71], ["Si", 1.11, -1.4, 1.54], ["Si", -0.66, 1.67, 1.55], ["Si", 1.14, 0.66, -1.98], ["C", 1.0, -1.29, -1.8], ["C", -0.62, 1.51, -1.8], ["Si", -0.56, -2.22, -1.22], ["Si", -2.2, 0.63, -1.22], ["Si", -2.12, -1.22, 1.36], ["Si", 2.28, 1.32, 1.17], ["C", -2.08, -1.2, -1.8], ["C", 2.59, -2.19, 0.74], ["C", -0.61, 3.35, 0.74], ["Si", 2.53, -2.12, -1.15], ["Si", -0.58, 3.26, -1.15]]}}}, "notes": {"on all the methods": ["Charges from +4 to −2 were calculated, in a supercell of 96 atoms whose images lie 10.1 Å apart. There, at one mean-value k-point, away from Γ, VASP relaxed 185 defect structures with PBEsol, and then, with r²SCAN, the best at each charge that the defect held. A relaxation stops, often at its first step in the second functional, once it is predicted to gain under 4 meV more in the first or 8 meV in the second (16 after its first step), and that gain is counted. One that runs out of steps may have up to 50 meV left. The size correction (after Kumagai and Oba) uses a static permittivity of 9.8 to 10.4 by axis. Of the structures in PBEsol, 84 began from random distortions on the reported site, at charges of +4, +3, +2, +1, 0, −1 and −2. Where PBEsol left other forms near the best there, the lowest few were relaxed in r²SCAN too. That stage, with its finds carried to nearby charges, lowered the first supercell's own state by 0.05 eV at +2. Since the first supercell's size can decide between close structures, one more of them, at a charge of 0, was relaxed in r²SCAN in a larger one too. So were two that came of relaxing a winner's structure at a nearby charge in the first supercell, at charges of −1 and −2. For the charge 0 such a structure lies 0.12 eV (4% of HSE06's gap) below the earlier choice there, and 0.02 eV below it in the first supercell. It takes that one's place in both cells. A structure that was replaced didn't go on to the hybrids, in which it could be the lower. Each of two sites of C had its own search through the charges. The numbers here are for the site C2, on which the defect costs least in r²SCAN, to within 0.1 eV, in mid-gap.", "The levels on the other site are only for information, and are from r²SCAN's energies in the first supercell, counted from HSE06's valence-band top. On C1 it costs 0.17 eV more in mid-gap, and has (+4/+3) at 0.24 eV; (+3/+2) at 0.90 eV; (+2/+1) at 1.82 eV; (+1/0) at 2.34 eV; (0/−1) at 3.05 eV.", "An electron that might trap itself beside it wasn't sought.", "Only the nearest neighbours are listed, so longer bonds may be left out.", "An element's sites are numbered in the order in which the structure lists them.", "Every value leaves out spin–orbit coupling, which in r²SCAN hardly changes the host's gap. It is strong in the 5d shell of Hf, so any level or spin that involves that shell is less sure.", "The host was relaxed with its symmetry kept. On a coarser k-mesh that both codes took, VASP's gap with the supercell's PAW files differs from our DFT code's in HSE06 by +0.004 eV (+0.1%), and in DD-RSH-CAM by +0.027 eV (+0.8%).", "DD-RSH-CAM's share of exact exchange comes from the electronic permittivity in r²SCAN, and wasn't made self-consistent. Fitted to the screening in the random-phase approximation on r²SCAN's bands, its inverse range is 1.45 Å⁻¹.", "The search can still miss a lower structure. In 91 settled defects of a random sample, twelve further random starting structures at each charge that they held lowered the least energy at some Fermi level by over 0.1 eV in 11, in r²SCAN's first supercell. The median of those falls was 0.4 eV (17% of the gap), and the largest 1.9 eV. Counting unstable charges too, 27 of 424 states fell by over 0.1 eV. This record's values include no such further random structures.", "At a charge of +2, the stage with random starts replaced the search's earlier state, for a gain of under 0.5 eV. That earlier state didn't go on to any larger supercell or hybrid, where it could be the lower. ", "To scale any error here, 0.1 eV is 3.2% of this crystal's gap in HSE06. The tests and other runs of ours that the methods' notes cite mostly used earlier builds of the programs."], "on r²SCAN": ["Aligned by the mean electrostatic potential, HSE06's valence-band top lies 0.48 eV below r²SCAN's, and its conduction-band bottom 0.05 eV above r²SCAN's, whose gap is 2.61 eV with the supercell's settings. Unless it is said below, a deep level stays put while those edges move, so its depth changes by that edge's shift.", "With r²SCAN, VASP also relaxed the states that are stable or nearly so in a larger supercell, of 184 atoms whose images lie 13.0 Å apart, and corrected them likewise. That changed their energies by −0.09 eV at +4, −0.01 eV at +3, 0.00 eV at +2, 0.00 eV at +1, −0.11 eV at 0, +0.05 eV at −1 and +0.10 eV at −2. The results include those changes, while the structures and the relaxation that follows a capture are the first cell's. Any other charge takes the change of the nearest one that was repeated, or of that one's earlier structure where the larger cell chose another. Counting from the valence-band top, and with the structures that the larger cell chose, the first cell alone gave (+3/+2) at 0.31 eV; (+2/+1) at 2.00 eV; (+1/0) at 2.49 eV; (0/−1) at 2.85 eV. A still larger cell might move (+1/0) and (0/−1) by up to as much again, either way.", "At a charge of 0, it has 7 Si at 2.31 to 2.79 Å and 3 C at 2.35 Å, where C had 4 Si at 1.89 Å, and lies 1.1 Å off the site. At a charge of −1, with one unpaired electron and 62% of the atoms' spin on one Hf, it has 4 C at 2.33 to 2.43 Å and 6 Si at 2.36 to 2.80 Å, where C had 4 Si at 1.89 Å (of which 1 Si is now 2.89 Å away), and lies 1.3 Å off the site, and one Si atom has moved 0.8 Å away from the defect's site. At a charge of +1, with one unpaired electron and 65% of the atoms' spin on one Hf, it has 4 C at 2.23 to 2.47 Å and 6 Si at 2.28 to 2.68 Å, where C had 4 Si at 1.89 Å (of which 1 Si is now 3.05 Å away), and lies 1.5 Å off the site. At a charge of +2, it has 4 C at 2.18 to 2.46 Å and 5 Si at 2.31 to 2.51 Å, where C had 4 Si at 1.89 Å (of which 1 Si is now 3.15 Å away), and lies 1.5 Å off the site. At a charge of +3, with one unpaired electron and 40% of the atoms' spin on one Hf, it has 4 C at 2.18 to 2.43 Å and 5 Si at 2.31 to 2.50 Å, where C had 4 Si at 1.89 Å (of which 1 Si is now 3.28 Å away), and lies 1.5 Å off the site.", "At a charge of +1 the defect can capture a hole from the valence-band top, which frees 2.00 eV. The atoms then move, by 1.0 amu^½ Å in mass-weighted distance, and give 0.29 eV to phonons, so the emission peaks at 1.70 eV. Of that relaxation, 0.10 eV is the correction for the cell's size, mostly for the ions' polarisation beyond it. The motion and its forces are only those within the cell. By the forces that set off that motion, the phonons' mean energy is 81 meV, and so the Huang–Rhys factor is 3.7. That makes the band 0.36 eV wide at half its height in the cold, and 0.38 eV at 300 K. The two states' parabolas cross 2.5 eV up, which is the classical barrier to capture without light. Any error in HSE06's gap passes into these energies. The two charges' structures weren't found in matching places and orientations, and copies that are alike in the crystal can differ in energy in this supercell at its one k-point. So the final state was relaxed again from its copy nearest the initial structure, and ended 0.06 eV higher. The forces lead towards that copy, so the relaxation and distance above are to it. Stiff modes rule the phonons' mean energy, so the Huang–Rhys factor is a lower bound. This isn't the light of a transition within Hf's own d or f shells, which wasn't calculated. In our tests of an earlier version of this method in GaN, emission peaks were 0.15 to 0.9 eV too low, or 4 to 26% of its gap.", "Where Hf has a partly filled d or f shell, its levels are less sure, since r²SCAN misplaces such a shell.", "The supercell's shape and volume were held, and the strain around this Hf reaches its images, so the formation energies may be too high or too low.", "At a charge of +4, where it isn't stable, the last carriers may be the band's own, which only so small a cell holds near the defect. The size correction reaches 3.1 eV in the first supercell, so the energy at a charge of +4 and +3 is less sure. The level (+3/+2) lies inside r²SCAN's own valence band, and would leave the gap if it moved with that edge to HSE06's. HSE06 often makes so wide a gap too narrow, by a few tenths of an eV or, in the widest, by over 2 eV, so levels may lie further from one edge or both than is given, and one just inside the true gap may be missed. The edges' error also passes into the formation energies of charged states, and of those with a shallow or localised carrier.", "The chemical potentials rest on energies at 0 K in r²SCAN, by our DFT code, of the elements, the host and any competing phases, each relaxed within its symmetry and searched for lower magnetic states in small cells. Those phases were picked from lists of known and predicted crystals by earlier calculations and learned potentials' estimates, so one may have been missed. Unmeasured cells that seem to be only the host with a little of the guest weren't counted.", "The formation energy depends only on the difference between the two chemical potentials, and other pairs may give the same."], "on HSE06": ["Our DFT code then relaxed the perfect cell and ten of the defect's structures in HSE06, on the same lattice. The perfect cell's atoms hardly moved. The valence-band top and the gap of 3.14 eV are HSE06's by our DFT code for the crystal's own cell, whose atoms were relaxed likewise, but on a k-mesh and with its symmetry kept. That hardly changed the gap.", "At each structure's end our DFT code searched for a lower electronic state, with the net spin free. The atoms were held in that search, so it can miss a state that is lower only once they have moved. For the states that count it found none more than 0.03 eV lower.", "With r²SCAN, VASP also relaxed the states that are stable or nearly so in a larger supercell, of 184 atoms whose images lie 13.0 Å apart, and corrected them likewise. That changed their energies by −0.09 eV at +4, −0.01 eV at +3, 0.00 eV at +2, 0.00 eV at +1, −0.11 eV at 0, +0.05 eV at −1 and +0.10 eV at −2. HSE06 wasn't run in that cell, and its energies at those charges are given the same changes. A still larger cell might move a level by up to as much again, either way. Any other charge takes the change of the nearest one that was repeated, or of that one's earlier structure where the larger cell chose another.", "As the Fermi level rises through the gap, the defect's charge goes from +3 to +2, then +1, then 0, then −1. (+3/+2) lies 0.18 eV above the valence-band top and 2.95 eV below the conduction-band bottom. (+2/+1) lies 1.91 eV above the valence-band top and 1.23 eV below the conduction-band bottom. (+1/0) lies 2.30 eV above the valence-band top and 0.84 eV below the conduction-band bottom. (0/−1) lies 2.96 eV above the valence-band top and 0.18 eV below the conduction-band bottom.", "Counting from the valence-band top, the study from r²SCAN's energies, in the same gap, has (+3/+2) at 0.33 eV; (+2/+1) at 2.00 eV; (+1/0) at 2.38 eV; (0/−1) at 3.01 eV.", "At a charge of 0, it has 7 Si at 2.32 to 2.78 Å and 3 C at 2.34 Å, where C had 4 Si at 1.89 Å, and lies 1.1 Å off the site. At a charge of +1, with one unpaired electron and 34% of the atoms' spin on one Hf, it has 4 C at 2.23 to 2.46 Å and 6 Si at 2.28 to 2.69 Å, where C had 4 Si at 1.89 Å (of which 1 Si is now 3.04 Å away), and lies 1.5 Å off the site. At a charge of −1, with one unpaired electron and 32% of the atoms' spin on one Hf, it has 4 C at 2.32 to 2.42 Å and 6 Si at 2.36 to 2.80 Å, where C had 4 Si at 1.89 Å (of which 1 Si is now 2.87 Å away), and lies 1.3 Å off the site, and one Si atom has moved 0.8 Å away from the defect's site. At a charge of +2, it has 4 C at 2.18 to 2.45 Å and 5 Si at 2.30 to 2.51 Å, where C had 4 Si at 1.89 Å (of which 1 Si is now 3.14 Å away), and lies 1.5 Å off the site. At a charge of +3, with one unpaired electron and 57% of the atoms' spin on one Hf and two Si, it has 4 C at 2.18 to 2.42 Å and 5 Si at 2.31 to 2.50 Å, where C had 4 Si at 1.89 Å (of which 1 Si is now 3.27 Å away), and lies 1.5 Å off the site.", "The defect's own relaxation in HSE06 gained 0.01 eV at +4, 0.01 eV at +3, 0.01 eV at +2, 0.01 eV at +1, 0.01 eV at 0, 0.02 eV at −1 and 0.01 eV at −2.", "At a charge of +1 the defect can capture a hole from the valence-band top, which frees 1.91 eV. The atoms then move, by 0.9 amu^½ Å in mass-weighted distance, and give 0.29 eV to phonons, so the emission peaks at 1.62 eV. Of that relaxation, 0.10 eV is the correction for the cell's size, mostly for the ions' polarisation beyond it. The motion and its forces are only those within the cell. By the forces that set off that motion, the phonons' mean energy is 81 meV, and so the Huang–Rhys factor is 3.6. That makes the band 0.36 eV wide at half its height in the cold, and 0.38 eV at 300 K. The two states' parabolas cross 2.2 eV up, which is the classical barrier to capture without light. Any error in HSE06's gap passes into these energies. The two charges' structures weren't found in matching places and orientations, and copies that are alike in the crystal can differ in energy in this supercell at its one k-point. So the final state was relaxed again from its copy nearest the initial structure, and ended 0.05 eV higher. The forces lead towards that copy, so the relaxation and distance above are to it. Stiff modes rule the phonons' mean energy, so the Huang–Rhys factor is a lower bound. This isn't the light of a transition within Hf's own d or f shells, which wasn't calculated. This hybrid's light, as it's calculated here, wasn't checked against measurement.", "Where Hf has a partly filled d or f shell, its levels are less sure, since its starting structures and spins come from semilocal functionals, and a hybrid too can misplace such a shell. That near the valence-band top, and at so high a charge, (+3/+2) may not lie in the gap at all, given the error of the correction for the cell's size.", "HSE06 often makes so wide a gap too narrow, by a few tenths of an eV or, in the widest, by over 2 eV, so levels may lie further from one edge or both than is given, and one just inside the true gap may be missed."], "on DD-RSH-CAM": ["Our DFT code then relaxed the perfect cell and ten of the defect's structures in DD-RSH-CAM, on the same lattice. The perfect cell's atoms hardly moved. The valence-band top and the gap of 3.34 eV are DD-RSH-CAM's by our DFT code for the crystal's own cell, whose atoms were relaxed likewise, but on a k-mesh and with its symmetry kept. That hardly changed the gap. DD-RSH-CAM's share of exact exchange falls from 100% at short range to 15% at long range, which is the inverse of the crystal's electronic permittivity, and is half way between at 0.3 Å.", "At each structure's end our DFT code searched for a lower electronic state, with the net spin free. The atoms were held in that search, so it can miss a state that is lower only once they have moved. For the states that count it found none more than 0.03 eV lower.", "With r²SCAN, VASP also relaxed the states that are stable or nearly so in a larger supercell, of 184 atoms whose images lie 13.0 Å apart, and corrected them likewise. That changed their energies by −0.09 eV at +4, −0.01 eV at +3, 0.00 eV at +2, 0.00 eV at +1, −0.11 eV at 0, +0.05 eV at −1 and +0.10 eV at −2. DD-RSH-CAM wasn't run in that cell, and its energies at those charges are given the same changes. A still larger cell might move a level by up to as much again, either way. Any other charge takes the change of the nearest one that was repeated, or of that one's earlier structure where the larger cell chose another.", "As the Fermi level rises through the gap, the defect's charge goes from +3 to +2, then +1, then 0, then −1. (+3/+2) lies 0.33 eV above the valence-band top and 3.01 eV below the conduction-band bottom. (+2/+1) lies 2.03 eV above the valence-band top and 1.31 eV below the conduction-band bottom. (+1/0) lies 2.41 eV above the valence-band top and 0.92 eV below the conduction-band bottom. (0/−1) lies 3.05 eV above the valence-band top and 0.29 eV below the conduction-band bottom.", "Counting from the valence-band top, the study from r²SCAN's energies, in HSE06's gap of 3.1 eV, has (+3/+2) at 0.33 eV; (+2/+1) at 2.00 eV; (+1/0) at 2.38 eV; (0/−1) at 3.01 eV. That puts (+3/+2) 2.81 eV, (+2/+1) 1.14 eV, (+1/0) 0.76 eV and (0/−1) 0.13 eV below HSE06's conduction-band bottom.", "At a charge of 0, it has 7 Si at 2.33 to 2.79 Å and 3 C at 2.34 Å, where C had 4 Si at 1.89 Å, and lies 1.1 Å off the site. At a charge of +1, with one unpaired electron and 34% of the atoms' spin on one Hf, it has 4 C at 2.23 to 2.46 Å and 6 Si at 2.28 to 2.70 Å, where C had 4 Si at 1.89 Å (of which 1 Si is now 3.04 Å away), and lies 1.4 Å off the site. At a charge of −1, with one unpaired electron and 31% of the atoms' spin on one Hf, it has 4 C at 2.32 to 2.42 Å and 6 Si at 2.37 to 2.79 Å, where C had 4 Si at 1.89 Å (of which 1 Si is now 2.89 Å away), and lies 1.3 Å off the site, and one Si atom has moved 0.8 Å away from the defect's site. At a charge of +2, it has 4 C at 2.18 to 2.45 Å and 5 Si at 2.31 to 2.51 Å, where C had 4 Si at 1.89 Å (of which 1 Si is now 3.15 Å away), and lies 1.5 Å off the site. At a charge of +3, with one unpaired electron and 56% of the atoms' spin on one Hf and two Si, it has 4 C at 2.18 to 2.42 Å and 5 Si at 2.31 to 2.51 Å, where C had 4 Si at 1.89 Å (of which 1 Si is now 3.27 Å away), and lies 1.5 Å off the site.", "The defect's own relaxation in DD-RSH-CAM gained 0.01 eV at +4, 0.01 eV at +3, 0.01 eV at +2, 0.01 eV at +1, 0.02 eV at 0, 0.02 eV at −1 and 0.01 eV at −2.", "At a charge of +1 the defect can capture a hole from the valence-band top, which frees 2.03 eV. The atoms then move, by 0.9 amu^½ Å in mass-weighted distance, and give 0.30 eV to phonons, so the emission peaks at 1.73 eV. Of that relaxation, 0.09 eV is the correction for the cell's size, mostly for the ions' polarisation beyond it. The motion and its forces are only those within the cell. By the forces that set off that motion, the phonons' mean energy is 78 meV, and so the Huang–Rhys factor is 3.8. That makes the band 0.36 eV wide at half its height in the cold, and 0.38 eV at 300 K. The two states' parabolas cross 2.5 eV up, which is the classical barrier to capture without light. Any error in DD-RSH-CAM's gap passes into these energies. The two charges' structures weren't found in matching places and orientations, and copies that are alike in the crystal can differ in energy in this supercell at its one k-point. So the final state was relaxed again from its copy nearest the initial structure, and ended 0.06 eV higher. The forces lead towards that copy, so the relaxation and distance above are to it. Stiff modes rule the phonons' mean energy, so the Huang–Rhys factor is a lower bound. This isn't the light of a transition within Hf's own d or f shells, which wasn't calculated. This hybrid's light, as it's calculated here, wasn't checked against measurement.", "Where Hf has a partly filled d or f shell, its levels are less sure, since its starting structures and spins come from semilocal functionals, and a hybrid too can misplace such a shell."]}, "run_times": ["HSE06 single point, with a search for lower states, in our DFT code (96 atoms): 147 s on 8 vCPUs (AMD EPYC).", "HSE06 relaxation, with a search for lower states, in our DFT code, 4 runs (96 atoms): 65 to 534 s each on 8 vCPUs (AMD EPYC, Intel Xeon).", "HSE06 band edges of the host in our DFT code, 2 runs (8 atoms): 6 to 9 s each on 16 vCPUs (AMD EPYC).", "HSE06 relaxation of the host's own cell in our DFT code (8 atoms): 11 s on 8 vCPUs (AMD EPYC).", "HSE06 relaxation, with a search for lower states, in our DFT code, 8 runs (96 atoms): 13 to 34 s each on one H200.", "DD-RSH-CAM single point, with a search for lower states, in our DFT code (96 atoms): 237 s on 8 vCPUs (AMD EPYC).", "DD-RSH-CAM relaxation, with a search for lower states, in our DFT code, 4 runs (96 atoms): 75 to 695 s each on 8 vCPUs (AMD EPYC, Intel Xeon).", "DD-RSH-CAM band edges of the host in our DFT code, 2 runs (8 atoms): 7 to 9 s each on 16 vCPUs (AMD EPYC).", "DD-RSH-CAM relaxation of the host's own cell in our DFT code (8 atoms): 19 s on 8 vCPUs (AMD EPYC).", "DD-RSH-CAM relaxation, with a search for lower states, in our DFT code, 8 runs (96 atoms): 21 to 46 s each on one H200.", "HSE06 single point, with a search for lower states, in our DFT code (96 atoms): 9 s on one H200.", "DD-RSH-CAM single point, with a search for lower states, in our DFT code (96 atoms): 13 s on one H200.", "HSE06 single point of a reference in our DFT code, 2 runs (2 to 4 atoms): 16 to 30 s each on 8 vCPUs (AMD EPYC).", "r²SCAN single point, with a search for lower states, in our DFT code, 6 runs (96 atoms): 39 to 118 s each on 8 vCPUs (AMD EPYC, Intel Xeon).", "r²SCAN single point of a reference in our DFT code, 2 runs (2 to 4 atoms): 4 to 5 s each on 8 vCPUs (AMD EPYC).", "G₀W₀ of the host in our DFT code (8 atoms): 7 s on 16 vCPUs (AMD EPYC).", "G₀W₀ of a doped supercell in our DFT code, 2 runs (96 atoms): 65 to 120 s each on 16 vCPUs (Intel Xeon)."]}